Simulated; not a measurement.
{"formula": "Li2(BF4)F", "space_group": "I4_1/amd", "property": "band gap under pressure", "method": {"name": "r²SCAN, from cells of slightly less and more volume with the shape and atoms relaxed, at 0 K", "program": "dft", "known_error": "In our tests of r²SCAN on nine mostly stiff crystals without moments, the gap's dE/d ln V was on average 1.0 eV from the measured one and its dE/dP 7 meV per GPa, though a soft crystal's error per GPa can be many times that."}, "notes": ["The remaining notes are on the crystal's structure and ground state.", "The gap of a halide in r²SCAN is typically 25 to 35% too narrow, by our tests."], "structure": {"origin_choice": 2, "cell": {"a": 5.171, "c": 11.841}, "sites": [["Li", "8c", 0, 0, 0], ["B", "4b", 0, 0.25, 0.375], ["F", "4a", 0, 0.75, 0.125], ["F", "16h", 0, 0.0275, 0.3079]], "relaxed_in": "r²SCAN", "starting_structure": "a calculated one from the Materials Project"}, "values": {"gap_slope_with_pressure_meV_per_GPa": 75.2, "gap_slope_with_log_volume_eV": -3.95, "least_direct_gap_slope_with_log_volume_eV": -4.12, "hydrostatic_bulk_modulus_GPa": 52.6}, "ground_state": {"method": "r²SCAN", "program": "dft", "energy_above_hull_meV_per_atom": 29, "band_gap_eV": 8.64, "magnetic_order": "none"}, "notes_on_the_results": {"notes": ["With 2% less and more volume (steps of 0.02 in ln V), and the shape and atoms relaxed, the pressure changes by +1.11 and −1.00 GPa, which is a bulk modulus of 52.6 GPa. Each 1% of volume changes a by 0.37% and c by 0.26%.", "The r²SCAN gap changes by +79 meV when squeezed and by −79 meV when stretched, so dE/d ln V is −3.95 eV and dE/dP is 75.2 meV per GPa.", "The least direct gap changes by +83 meV when squeezed and by −82 meV when stretched, so its dE/d ln V is −4.12 eV and its dE/dP is 78.4 meV per GPa."]}, "run_times": {"this_property": ["r²SCAN relaxation in a fixed cell, 5 runs (16 atoms, 245 k-points): from 7 s (2 steps) to 11 s (1 step) on 16 vCPUs (AMD EPYC), summing to 42 s.", "r²SCAN single point with band energies, 3 runs (16 atoms, 75 k-points, bands at 41 k-points): 13 to 15 s each on 4 vCPUs (AMD EPYC), summing to 42 s.", "Together these used 14 vCPU-minutes."]}}